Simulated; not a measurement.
{"formula": "LaMgPbH", "space_group": "P4/nmm", "property": "relaxed structure and formation energy", "method": {"name": "r²SCAN", "program": "our DFT code", "known_error": "On compounds other than oxides and halides in our tests, it missed measured formation enthalpies by 0.06 eV per atom and volumes by 1.6% on average. Its competing phases and elements may have used any of our builds. Put on one zero, their energies agreed within 0.13 meV per atom in nine of ten, but about one magnetic run in fifty ended in another state."}, "notes": ["A learned potential took the relaxation's first steps, and DFT finished it. No distortion of lower symmetry was looked for, except any that an order of spins or orbitals brings, so the crystal may be unstable against one.", "The hull is built from a list of measured and predicted phases of these elements, in the same method. Most of those were relaxed by a learned potential and then loosely by DFT, which in a few left the potential's cell as it was.", "Without spin–orbit coupling, which lowers free atoms of Tl, Pb, Bi and Po, the cohesive energy is too high.", "The states at the Fermi level are averaged over about 0.1 eV.", "The formation energy leaves out zero-point energy, which matters with so much hydrogen.", "The formation energy is relative to double hcp La, hcp Mg, fcc Pb and H₂ molecules.", "Our list of phases has no other structure of this formula, so none was compared."], "values": {"formation_energy_eV_per_atom": -0.661, "energy_above_hull_meV_per_atom": 0, "cohesive_energy_eV_per_atom": 3.36, "band_gap_eV": 0.0, "states_at_fermi_level_per_eV_per_atom": 0.05, "unenhanced_sommerfeld_coefficient_mJ_per_K2_per_mol_of_atoms": 0.11, "density_g_per_cm3": 7.04, "volume_Å3_per_atom": 21.91, "magnetic_order": "none", "formation_energy_with_spin_orbit_eV_per_atom": -0.677, "band_gap_with_spin_orbit_eV": 0.0, "states_at_fermi_level_with_spin_orbit_per_eV_per_atom": 0.1, "dimensions_of_bonding": 3, "is_polar": false, "nearest_neighbours_Å": {"La–H": 2.52, "Mg–Pb": 2.95}, "neighbours": {"La": "4 H at 2.52 Å, 5 Pb (4 at 3.45 and 1 at 3.50 Å), 4 Mg at 3.89 Å and 4 La at 3.90 Å", "Mg": "4 Pb at 2.95 Å and 4 Mg at 3.20 Å", "Pb": "4 Mg at 2.95 Å and 5 La (4 at 3.45 and 1 at 3.50 Å)", "H": "4 La at 2.52 Å"}, "lowest_mixture_of_other_formulas": [{"formula": "La4Mg7Pb6", "space_group": "C2/m", "share_of_atoms": 0.354, "formation_energy_eV_per_atom": -0.53, "structure_is_by_analogy": true}, {"formula": "LaH3", "space_group": "P6_3cm", "share_of_atoms": 0.333, "formation_energy_eV_per_atom": -0.683, "structure_is_by_analogy": true}, {"formula": "La4Mg5Pb6", "space_group": "Cmc2_1", "share_of_atoms": 0.312, "formation_energy_eV_per_atom": -0.598, "structure_is_from": "Alexandria"}], "energy_above_that_mixture_meV_per_atom": -59}, "structure": {"origin_choice": 2, "cell": {"a": 4.528, "c": 8.552}, "sites": [["La", "2c", 0.25, 0.25, 0.3699], ["Mg", "2a", 0.75, 0.25, 0], ["Pb", "2c", 0.25, 0.25, 0.7793], ["H", "2b", 0.75, 0.25, 0.5]], "relaxed_in": "r²SCAN", "before_relaxation": {"source": "a calculated one from the Alexandria database", "space_group": "P4/nmm", "origin_choice": 2, "cell": {"a": 4.533, "c": 8.557}, "sites": [["La", "2c", 0.25, 0.25, 0.3701], ["Mg", "2a", 0.75, 0.25, 0], ["Pb", "2c", 0.25, 0.25, 0.7752], ["H", "2b", 0.75, 0.25, 0.5]]}}, "notes_on_the_results": {"notes": ["The values with spin–orbit coupling rest on a further run, with no atom moved. All the others leave it out. In our tests on six compounds, our DFT code and VASP differed by 0.01 eV per atom on average in the coupling's effect on the formation energy. The coupling's change in the states at the Fermi level is only rough, above all near a band's edge, since its tetrahedra aren't corrected for the bands' curvature. The states vary steeply with energy near the Fermi level, so their average can be far from the density at that level itself.", "Through its 4 H, La shares edges with 4 La, and corners with 4 La (La–H–La 128°). That count leaves out Mg and Pb.", "The relaxed crystal is itself among the listed phases, one from Alexandria.", "No moments survive from a start with parallel spins.", "It has no gap, as the valence and conduction bands overlap, by at least 0.26 eV.", "With spin–orbit coupling it has no gap, as the valence and conduction bands overlap by at least 0.30 eV. Without it there is none, as they overlap by at least 0.26 eV. The two overlaps come from different k-points, so a change in them needn't all be the coupling's."]}, "run_times": {"relaxation_and_ground_state": ["The learned potential PET-MAD, first guess at the structure, which DFT may not use (8 atoms): 12 s on 4 vCPUs (Intel Xeon).", "Our DFT code, r²SCAN single point, 4 runs (8 atoms): from 7 s (192 k-points, light settings) to 20 s (486 k-points) on 4 vCPUs (Intel Xeon), summing to 53 s.", "Our DFT code, r²SCAN relaxation, 2 runs (8 atoms): 14 s (100 k-points, 6 steps) and 34 s (192 k-points, 4 steps) on 4 vCPUs (Intel Xeon).", "Our DFT code, r²SCAN single point with band energies, 3 runs (8 atoms, 294 k-points): from 13 s (bands at 13 k-points) to 18 s (bands at 15 k-points) on 4 vCPUs (Intel Xeon), summing to 48 s.", "Our DFT code, r²SCAN single point with band energies (8 atoms, 294 k-points, bands at 403 k-points): 11 s on 16 vCPUs (Intel Xeon).", "Our DFT code, r²SCAN single point with density of states (8 atoms, 128 k-points, 1,024-point k-mesh for the density of states): 21 s on 4 vCPUs (Intel Xeon).", "Our DFT code, r²SCAN+SOC single point with density of states (8 atoms, 128 k-points, 1,024-point k-mesh for the density of states): 24 s on 16 vCPUs (Intel Xeon).", "Our DFT code, r²SCAN+SOC single point with band energies (8 atoms, 128 k-points, bands at 12 k-points): 10 s on 16 vCPUs (Intel Xeon).", "Together these used 24 vCPU-minutes."]}}